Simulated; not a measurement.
{"material": "amorphous Si₇₅Zr₁₈Al₇ oxynitride with 50% N", "family": "silicate glasses and oxynitrides", "design": {"base": "Si", "second": "Zr", "second_percent": 18, "third": "Al", "third_percent": 7, "fourth": null, "fourth_percent": 0, "nitrogen": 50}, "nominal_atomic_percent": {"Al": 2.72, "N": 30.56, "O": 30.56, "Si": 29.16, "Zr": 7.0}, "method": "One cell of this glass, which learned potentials quenched from the melt and DFT then relaxed. One cell's values scatter about the glass's. Springs kept the hot anions from pairing. So fast a quench leaves more disorder than a real glass has, and the composition may really crystallise or unmix. VASP then calculated the cells in r²SCAN+rVV10 at one k-point, without spin. A cell counts as relaxed if no force is over 0.15 eV/Å. A learned potential proposes how the ions follow a strain or a field, and directions in which it slides are pinned. That can leave one cell's modulus a fifth too high. The moduli are Voigt's averages, an upper bound. Neighbours are counted within 1.32 times the cation's usual distance to its three nearest anions, and their means are over the cations. The mean bond length averages each kind of bond's median. The formation energy is from the elements' crystals and molecules, whose runs had their own cutoff and k-meshes, with no correction. The electrons' responses are plain r²SCAN's. The spectrum is of independent electrons on a finer mesh, with the empty bands raised by HSE06's shift. Tauc's line is fitted where α is 30,000 to 200,000 per cm, and no gap is given where it ends well below the cells' lowest transitions. The index is at 633 nm, from ε∞ in a finite field, with that spectrum's dispersion.", "check_against_measurements": {"summary": "Against measurements on dense films and bulk glasses of oxides and oxynitrides, this method's mean error, and its root-mean-square error in a change, were: density 1% low and 5% (45 cases); Young's modulus 18% low and 21% (29 cases); index 1% high and 3% (34 cases); dielectric constant κ 3% low and 37% (76 cases); Tauc gap 13% low and 23% (31 cases, and 1 with no value). Over amorphous materials of all sorts, they were 1% high and 2% for 50 bond lengths, and 1% high and 13% for 53 coordination numbers. No formation energy or thermal conductivity was compared.", "properties": {"density": {"bar": "met", "least_change_taken_as_resolved": "12%"}, "Young's modulus": {"bar": "missed, with an error in a change of 21% (23% among films), against a bar of 11% and 64% for predicting no change", "least_change_taken_as_resolved": "26%"}, "refractive index": {"bar": "missed, with an error in a change of 4.1% among films, against a bar of 3.5% and 19% for predicting no change", "least_change_taken_as_resolved": "7%"}, "dielectric constant κ": {"bar": "missed, with an error in a change of 37% (45% among films), against a bar of 15% and 90% for predicting no change", "least_change_taken_as_resolved": "45%"}, "Tauc gap": {"bar": "missed, with an error in a change of 23%, against a bar of 9% and 39% for predicting no change", "least_change_taken_as_resolved": "26%"}, "mean bond length": {"bar": "missed, with an error in a change of 2.7% among films, against a bar of 2% and 22% for predicting no change", "least_change_taken_as_resolved": "4%"}, "mean coordination number": {"bar": "missed, with an error in a change of 13% (15% among films), against a bar of 10% and 69% for predicting no change", "least_change_taken_as_resolved": "17%"}}}, "atoms_in_the_cell": {"Al": 3, "N": 31, "O": 32, "Si": 30, "Zr": 7}, "density_g_per_cm3": 3.357, "youngs_modulus_gpa": 153.287, "mean_coordination": 4.4, "mean_bond_length_angstrom": 1.828, "formation_energy_ev_per_atom": -2.092, "static_dielectric_constant": 10.332, "refractive_index": 1.948, "tauc_gap_ev": 3.58, "bulk_modulus_gpa": 112.371, "shear_modulus_gpa": 60.224, "electronic_dielectric_constant": 3.664, "hse06_gap_between_levels_at_gamma_ev": 3.662, "failures": [], "structure_from_the_learned_potential": {"cubic_cell_side_angstrom": 10.741, "positions_angstrom": {"Al": [[6.212, 2.583, 10.055], [9.051, 5.944, 6.727], [1.943, 0.249, 10.66]], "N": [[4.669, 5.982, 5.867], [1.765, 8.628, 2.458], [9.121, 4.42, 2.78], [0.914, 8.207, 7.442], [8.231, 7.137, 2.503], [1.508, 0.853, 8.958], [3.001, 1.811, 0.296], [2.451, 7.378, 4.985], [7.184, 9.269, 0.903], [3.41, 10.098, 0.775], [5.723, 0.79, 10.433], [2.155, 4.155, 10.089], [6.319, 3.202, 1.013], [4.712, 3.988, 2.813], [4.578, 5.585, 0.343], [5.645, 0.91, 5.058], [8.58, 0.536, 5.502], [8.554, 0.912, 10.232], [10.071, 2.319, 7.615], [6.445, 7.396, 4.798], [5.091, 3.229, 6.742], [7.753, 2.759, 6.189], [0.469, 0.186, 0.91], [1.714, 3.712, 2.209], [3.638, 0.926, 7.053], [9.941, 10.385, 7.845], [7.253, 2.332, 3.498], [2.347, 4.219, 4.683], [4.928, 1.149, 2.394], [8.92, 7.734, 7.554], [8.245, 9.235, 3.688]], "O": [[7.147, 3.259, 8.695], [10.512, 7.172, 9.807], [6.688, 5.655, 1.625], [3.059, 1.119, 4.418], [2.998, 6.09, 2.91], [0.19, 2.663, 0.006], [4.936, 8.006, 9.734], [9.874, 2.649, 4.422], [10.607, 10.497, 3.499], [3.552, 8.092, 7.364], [9.352, 5.216, 8.523], [8.927, 6.632, 5.108], [9.904, 8.851, 1.512], [1.023, 1.083, 6.215], [2.367, 9.755, 5.71], [4.641, 3.401, 9.518], [3.892, 5.741, 8.535], [1.166, 5.712, 8.024], [7.358, 9.671, 8.97], [4.537, 7.885, 2.025], [2.362, 7.518, 9.623], [6.308, 0.911, 7.594], [6.253, 7.617, 7.53], [2.096, 3.34, 7.565], [10.037, 4.494, 6.07], [9.341, 1.79, 1.929], [4.132, 9.633, 3.558], [9.028, 5.494, 0.38], [0.386, 6.348, 3.398], [7.662, 7.109, 9.731], [7.171, 5.31, 6.808], [10.185, 9.07, 5.514]], "Si": [[4.47, 0.487, 3.878], [2.504, 0.586, 5.857], [9.48, 2.922, 6.067], [10.115, 8.879, 7.117], [8.819, 2.807, 3.041], [3.765, 4.765, 9.887], [1.023, 7.155, 8.768], [1.739, 7.179, 3.453], [7.525, 8.15, 8.393], [3.774, 7.403, 8.803], [5.855, 2.565, 2.521], [8.013, 7.56, 4.168], [8.379, 8.77, 2.03], [9.137, 6.301, 9.735], [7.204, 10.542, 10.471], [3.037, 4.352, 3.119], [7.28, 1.485, 4.99], [9.939, 1.304, 0.496], [8.382, 5.598, 1.87], [5.45, 4.611, 1.36], [6.166, 6.591, 6.26], [9.4, 10.123, 4.564], [1.792, 3.068, 0.639], [5.151, 1.457, 6.614], [6.7, 3.689, 7.176], [4.369, 0.786, 0.792], [0.365, 9.747, 2.132], [0.365, 0.865, 7.716], [3.394, 9.111, 2.101], [2.251, 8.326, 6.379]], "Zr": [[5.907, 7.451, 0.595], [8.307, 0.961, 7.9], [0.337, 4.429, 3.857], [0.491, 3.948, 8.697], [4.431, 7.179, 4.205], [3.375, 4.538, 6.385], [3.168, 2.057, 8.721]]}}, "structure_relaxed_by_dft": {"cubic_cell_side_angstrom": 10.745, "positions_angstrom": {"Al": [[6.216, 2.585, 10.064], [9.058, 5.946, 6.744], [1.945, 0.241, 10.662]], "N": [[4.668, 5.978, 5.866], [1.76, 8.635, 2.451], [9.117, 4.424, 2.789], [0.919, 8.213, 7.452], [8.247, 7.141, 2.508], [1.512, 0.845, 8.957], [2.995, 1.806, 0.28], [2.454, 7.376, 4.983], [7.182, 9.281, 0.912], [3.416, 10.102, 0.763], [5.726, 0.795, 10.434], [2.155, 4.158, 10.092], [6.322, 3.208, 1.016], [4.726, 4.005, 2.827], [4.585, 5.588, 0.339], [5.646, 0.906, 5.055], [8.595, 0.541, 5.507], [8.555, 0.923, 10.247], [10.077, 2.312, 7.622], [6.447, 7.375, 4.792], [5.107, 3.221, 6.746], [7.762, 2.757, 6.19], [0.477, 0.198, 0.919], [1.724, 3.714, 2.21], [3.63, 0.937, 7.053], [9.936, 10.388, 7.857], [7.252, 2.329, 3.499], [2.339, 4.224, 4.687], [4.922, 1.159, 2.388], [8.924, 7.74, 7.567], [8.25, 9.235, 3.707]], "O": [[7.154, 3.239, 8.696], [10.514, 7.197, 9.815], [6.706, 5.664, 1.598], [3.059, 1.118, 4.416], [2.993, 6.096, 2.909], [0.197, 2.662, 10.743], [4.948, 8.008, 9.735], [9.87, 2.652, 4.427], [10.61, 10.502, 3.502], [3.553, 8.096, 7.364], [9.352, 5.226, 8.529], [8.931, 6.632, 5.127], [9.897, 8.871, 1.516], [1.016, 1.076, 6.214], [2.372, 9.757, 5.712], [4.639, 3.402, 9.524], [3.895, 5.743, 8.534], [1.159, 5.717, 8.049], [7.368, 9.679, 8.98], [4.536, 7.885, 2.021], [2.372, 7.523, 9.635], [6.307, 0.885, 7.584], [6.259, 7.617, 7.53], [2.08, 3.339, 7.566], [10.046, 4.489, 6.089], [9.353, 1.795, 1.932], [4.134, 9.641, 3.547], [9.053, 5.501, 0.38], [0.376, 6.35, 3.406], [7.662, 7.116, 9.741], [7.178, 5.304, 6.828], [10.197, 9.075, 5.526]], "Si": [[4.472, 0.491, 3.871], [2.501, 0.585, 5.855], [9.489, 2.914, 6.076], [10.122, 8.882, 7.13], [8.813, 2.808, 3.038], [3.762, 4.77, 9.894], [1.028, 7.167, 8.782], [1.729, 7.188, 3.449], [7.525, 8.156, 8.399], [3.781, 7.404, 8.802], [5.85, 2.575, 2.525], [8.021, 7.556, 4.176], [8.377, 8.781, 2.044], [9.143, 6.316, 9.742], [7.205, 10.557, 10.489], [3.038, 4.359, 3.125], [7.286, 1.476, 4.989], [9.948, 1.306, 0.497], [8.396, 5.604, 1.864], [5.457, 4.62, 1.362], [6.169, 6.581, 6.263], [9.411, 10.123, 4.57], [1.797, 3.073, 0.639], [5.146, 1.453, 6.613], [6.707, 3.682, 7.178], [4.368, 0.79, 0.783], [0.366, 9.757, 2.132], [0.36, 0.857, 7.717], [3.393, 9.113, 2.088], [2.249, 8.325, 6.376]], "Zr": [[5.923, 7.469, 0.594], [8.296, 0.952, 7.899], [0.334, 4.428, 3.863], [0.482, 3.951, 8.697], [4.433, 7.2, 4.202], [3.396, 4.524, 6.385], [3.154, 2.065, 8.727]]}}, "run_times": ["melt and quench on the learned potential PET-MAD-S 1.6 (with VASP's single points, to correct its pressure), 6 runs (98 to 103 atoms): 6,347 to 6,749 s each on 4 vCPUs (AMD EPYC).", "r²SCAN+rVV10 relaxation in VASP, 6 runs (98 to 103 atoms): 183 to 300 s each on 16 vCPUs (AMD EPYC, Intel Xeon).", "r²SCAN response to a field in VASP, 4 runs (98 to 103 atoms): 669 to 1,066 s each on 16 vCPUs (AMD EPYC, Intel Xeon).", "r²SCAN+rVV10 force constants in VASP, 4 runs (98 to 103 atoms): 310 to 477 s each on 16 vCPUs (AMD EPYC, Intel Xeon).", "r²SCAN+rVV10 elastic constants in VASP, 6 runs (98 to 103 atoms): 451 to 925 s each on 16 vCPUs (AMD EPYC, Intel Xeon).", "HSE06 levels in VASP, 4 runs (98 to 103 atoms): 91 to 115 s each on 16 vCPUs (AMD EPYC, Intel Xeon).", "r²SCAN optical spectrum in VASP, 4 runs (98 to 103 atoms): 283 to 577 s each on 16 vCPUs (Intel Xeon)."]}